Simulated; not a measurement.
{"formula": "ScZn2Al", "space_group": "Amm2", "property": "relaxed structure and formation energy", "method": {"name": "r²SCAN", "program": "dft", "known_error": "On alloys and other crystals with few anions or none in our tests, it missed measured formation enthalpies by 0.05 eV per atom and volumes by 1.5% on average. Its competing phases and elements may have used any of our builds. Put on one zero, their energies agreed within 0.13 meV per atom in nine of ten, but about one magnetic run in fifty ended in another state."}, "notes": ["A learned potential took the relaxation's first steps, and DFT finished it. No distortion of lower symmetry was looked for, except any that an order of spins or orbitals brings, so the crystal may be unstable against one.", "The hull is built from a list of measured and predicted phases of these elements, in the same method. Most of those were relaxed by a learned potential and then loosely by DFT, which in a few left the potential's cell as it was.", "In our tests the cohesive energies of 22 transition metals missed by 0.4 eV per atom on average, and a compound carries its elements' errors in proportion.", "The states at the Fermi level are averaged over about 0.1 eV.", "A label such as Sc1 counts that element's sites, in the structure's order.", "The formation energy is relative to hcp Sc (ferromagnetic in r²SCAN, unlike the real metal; the moments lower that metal by about 40 meV per Sc atom), hcp Zn and fcc Al.", "Our list of phases has no other structure of this formula, so none was compared."], "values": {"formation_energy_eV_per_atom": -0.355, "energy_above_hull_meV_per_atom": 48, "cohesive_energy_eV_per_atom": 3.0, "band_gap_eV": 0.0, "states_at_fermi_level_per_eV_per_atom": 0.5, "unenhanced_sommerfeld_coefficient_mJ_per_K2_per_mol_of_atoms": 1.18, "density_g_per_cm3": 5.13, "volume_Å3_per_atom": 16.41, "magnetic_order": "none", "dimensions_of_bonding": 3, "is_polar": true, "nearest_neighbours_Å": {"Zn–Al": 2.72, "Zn–Zn": 2.76, "Sc–Zn": 2.79}, "neighbours": {"Sc1": "8 Zn at 2.80 to 2.94 Å and 4 Al at 2.85 Å [anticuboctahedron]", "Sc2": "8 Zn (2 at 2.79, 4 at 2.83 and 2 at 2.93 Å) and 4 Al (2 at 2.92 and 2 at 2.93 Å) [anticuboctahedron]", "Zn1": "4 Al at 2.76 Å, 4 Sc (2 at 2.79 and 2 at 2.93 Å) and 4 Zn (2 at 2.83 and 2 at 3.01 Å) [anticuboctahedron]", "Zn2": "4 Zn at 2.76 Å, 4 Al (2 at 2.78 and 2 at 3.06 Å) and 4 Sc (2 at 2.80 and 2 at 2.93 Å) [anticuboctahedron]", "Zn3": "2 Al at 2.72 Å, 6 Zn at 2.76 to 3.02 Å and 4 Sc (2 at 2.83, 1 at 2.91 and 1 at 2.94 Å) [anticuboctahedron]", "Al": "6 Zn at 2.72 to 3.06 Å, 2 Al at 2.81 and 3.06 Å and 4 Sc (2 at 2.85, 1 at 2.92 and 1 at 2.93 Å) [anticuboctahedron]"}, "lowest_mixture_of_other_formulas": [{"formula": "ScZn3", "space_group": "Pnma", "share_of_atoms": 0.6, "formation_energy_eV_per_atom": -0.359, "structure_is_by_analogy": true}, {"formula": "Sc2ZnAl5", "space_group": "Pbam", "share_of_atoms": 0.4, "formation_energy_eV_per_atom": -0.47, "structure_is_by_analogy": true}], "energy_above_that_mixture_meV_per_atom": 48}, "structure": {"cell": {"a": 4.425, "b": 5.864, "c": 10.119}, "sites": [["Sc", "2a", 0, 0, 0], ["Sc", "2b", 0.5, 0, 0.3382], ["Zn", "2a", 0, 0, 0.5065], ["Zn", "2b", 0.5, 0, 0.8301], ["Zn", "4d", 0, 0.2424, 0.7487], ["Al", "4e", 0.5, 0.2394, 0.5926]], "relaxed_in": "r²SCAN", "before_relaxation": {"source": "a calculated one from the Open Quantum Materials Database", "space_group": "Amm2", "cell": {"a": 4.474, "b": 5.903, "c": 10.125}, "sites": [["Sc", "2a", 0, 0, 0], ["Sc", "2b", 0.5, 0, 0.3342], ["Zn", "2a", 0, 0, 0.5023], ["Zn", "2b", 0.5, 0, 0.8298], ["Zn", "4d", 0, 0.244, 0.7479], ["Al", "4e", 0.5, 0.239, 0.5885]]}}, "notes_on_the_results": {"notes": ["No lower state came from starting with parallel or opposed spins."]}, "run_times": {"relaxation_and_ground_state": ["The learned potential PET-MAD, first guess at the structure, which DFT may not use (8 atoms): 11 s on 4 vCPUs (Intel Xeon).", "r²SCAN single point, 9 runs (8 atoms): from 11 s (252 k-points, light settings) to 44 s (252 k-points, spin-polarised, light settings) on 4 vCPUs (Intel Xeon), summing to 3.6 min.", "r²SCAN single point, 5 runs (16 atoms, spin-polarised, light settings): from 9 s (144 k-points) to 18 s (120 k-points) on 16 vCPUs, summing to 68 s.", "r²SCAN relaxation (8 atoms, 300 k-points, 6 steps): 15 s on 16 vCPUs (Intel Xeon).", "r²SCAN single point with band energies (8 atoms, 336 k-points, bands at 266 k-points): 15 s on 16 vCPUs (Intel Xeon).", "Together these used 41 vCPU-minutes."]}}